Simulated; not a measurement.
{"formula": "CsLaP4O12", "space_group": "P2_1", "property": "an insulator's quasiparticle gap, as photoemission measures it", "method": {"name": "G₀W₀, starting from the crystal as relaxed in r²SCAN", "program": "dft", "settings": {"start": "PBE"}, "as_run": ["G₀W₀ from PBE, by the DFT code, on the structure that r²SCAN relaxed in the DFT code, with the screening's full dependence on frequency and without spin–orbit coupling or phonons. G₀W₀'s gap includes the effect of the self-energy's off-diagonal terms."], "by_quantity": ["band gap, least direct gap: G₀W₀ from PBE"], "in_general": "One step of many-body perturbation theory corrects a starting functional's band edges for screened exchange and correlation. Excitons, phonons and spin–orbit coupling, which usually lower absorption edges, are left out. Started from r²SCAN it averaged 0.1 eV above 24 simple solids' measured gaps, and started from HSE06 0.3, scattering by 0.2. Those tests extrapolated the basis, where this calculation takes the DFT code's correction for it, and their errors needn't hold where compact d or f levels form a band edge. None of these tests had the self-energy's off-diagonal terms. The DFT code calculates the quasiparticle levels. Our own scripts extrapolate them in k-points, apply the DFT code's correction for the incomplete basis and the effect of its off-diagonal terms, interpolate the corrections onto the crystal's denser bands, and for heavy atoms may estimate spin–orbit coupling from its effect in r²SCAN.", "caveats": ["One step of GW depends on its start. From PBE it usually leaves gaps too narrow, most with shallow filled d levels, or where it more than doubles PBE's gap."]}, "caution": "Some of these results are doubtful; see the notes after them.", "structure": {"cell": {"a": 7.262, "b": 9.34, "c": 8.883, "beta": 99.41}, "sites": [["Cs", "2a", 0.173, 0.0025, 0.1777], ["La", "2a", 0.2968, 0.837, 0.6973], ["P", "2a", 0.1479, 0.4621, 0.5441], ["P", "2a", 0.1956, 0.41, 0.2278], ["P", "2a", 0.4158, 0.6111, 0.072], ["P", "2a", 0.4392, 0.2299, 0.6267], ["O", "2a", 0.0038, 0.8674, 0.8161], ["O", "2a", 0.0355, 0.8883, 0.4897], ["O", "2a", 0.1591, 0.5979, 0.6316], ["O", "2a", 0.2281, 0.4917, 0.3893], ["O", "2a", 0.2291, 0.5382, 0.1157], ["O", "2a", 0.2926, 0.3546, 0.6406], ["O", "2a", 0.3445, 0.2999, 0.2312], ["O", "2a", 0.3458, 0.0893, 0.5931], ["O", "2a", 0.3557, 0.6826, 0.924], ["O", "2a", 0.424, 0.783, 0.4676], ["O", "2a", 0.427, 0.0068, 0.9102], ["O", "2a", 0.4559, 0.7346, 0.1984]], "relaxed_in": "r²SCAN", "starting_structure": "a measured one from the Crystallography Open Database"}, "values": {"band_gap_by_G₀W₀_from_PBE_in_eV": 8.41, "least_direct_gap_by_G₀W₀_from_PBE_in_eV": 8.42, "excess_of_the_least_direct_gap_over_the_band_gap_by_G₀W₀_from_PBE_in_eV": 0.01}, "notes_on_the_results": {"notes": ["G₀W₀ from PBE, by the DFT code, on the structure that r²SCAN relaxed in the DFT code, with the screening's full dependence on frequency and without spin–orbit coupling or phonons. G₀W₀'s gap includes the effect of the self-energy's off-diagonal terms.", "Band gap by G₀W₀: 8.41 eV, indirect, from the zone-boundary point k = (0.5, 0, −0.5) to Γ. The least direct gap is 8.42 eV, at Γ. Other k-points, in another valley or along a flat band, lie so near an edge in energy that whether the gap is direct is too close to tell. Taken at face value, the valence band is 0.01 eV lower at the zone-boundary point k = (0.5, 0, 0) than at the zone-boundary point k = (0.5, 0, −0.5). In r²SCAN the valence-band top is at a point near k = (0.16, 0.22, 0.4), where G₀W₀'s band is too near its own top to tell which is higher. In r²SCAN the conduction-band bottom lies elsewhere, at a point near k = (0.16, 0.22, 0.4). G₀W₀ puts the band there 0.77 eV above its own bottom. Here k is in the reciprocal axes of the conventional cell.", "In PBE, G₀W₀'s two edge states lie 5.51 eV apart. The quasiparticles' weights Z are 0.79 at the top and 0.87 at the bottom. G₀W₀ changes the order of the bands at the bottom's k-point: in PBE another state there starts 0.25 eV lower, but G₀W₀ lifts it further.", "Convergence: 12 k-points, with the screening and the empty bands cut off at 100 eV, give an unconverged 8.03 eV between the two states that form the edges once the basis is corrected, but before the bands mix. Extrapolating the mesh, from 4 and 12 points, changes that by −0.01 eV. The DFT code's own correction for the incomplete basis, taken from two further runs on that finer mesh, one without it and one with it and with the program's own choice of bands and screening cutoff, changes it by +0.57 eV. The self-energy's off-diagonal terms, which let the bands mix, are from one more run on that mesh, with more bands, and change the gap by −0.19 eV. The numerical error is about ±0.26 eV, mostly from the basis. That error's share from the basis isn't measured for this crystal, but is taken as 40% of the correction, and at least 0.25 eV. That of the mixing is taken as 1% of the gap.", "PBE can mix the empty f levels of La with the d levels, which the off-diagonal terms can undo. The weights Z, the gaps between the same states and any remark on the bands' order are for the states before they mix. The compact f levels of La converge very slowly with the basis in GW, so where they form a band edge, the gap rests on the DFT code's correction for that basis, and may be off by a few tenths of an eV. Spin–orbit coupling narrows r²SCAN's gap by 0.09 eV.", "The self-energy's off-diagonal terms, which G₀W₀ usually leaves out, are included here. They change its band gap by −0.19 eV, and that figure may be off by an amount that isn't measured for this crystal."], "on_the_method": {"caveats": ["PBE can mix the empty f levels of La with the d levels, which the off-diagonal terms can undo. The weights Z, the gaps between the same states and any remark on the bands' order are for the states before they mix. The compact f levels of La converge very slowly with the basis in GW, so where they form a band edge, the gap rests on the DFT code's correction for that basis, and may be off by a few tenths of an eV.", "The self-energy's off-diagonal terms, which G₀W₀ usually leaves out, are included here. They change its band gap by −0.19 eV, and that figure may be off by an amount that isn't measured for this crystal.", "The numerical error is about ±0.26 eV, mostly from the basis. That error's share from the basis isn't measured for this crystal, but is taken as 40% of the correction, and at least 0.25 eV. That of the mixing is taken as 1% of the gap."], "uncertainty_of_the_calculation": {"band gap": "0.26 eV"}}}, "run_times": {"this_calculation": ["G₀W₀@PBE quasiparticle energies with their ground state (36 atoms, 4 k-points, 1,462 bands, 100 eV screening cutoff): 12 min on 16 vCPUs (Intel Xeon).", "G₀W₀@PBE quasiparticle energies with their ground state (36 atoms, 12 k-points, 1,462 bands, 100 eV screening cutoff): 24 min on 60 vCPUs (AMD EPYC).", "G₀W₀@PBE quasiparticle energies without the basis correction, with their ground state (36 atoms, 12 k-points, 1,462 bands, 100 eV screening cutoff): 2.6 min on 16 vCPUs (Intel Xeon).", "G₀W₀@PBE quasiparticle energies with the basis correction, with their ground state (36 atoms, 12 k-points, 875 bands, 100 eV screening cutoff): 2.4 min on 16 vCPUs (Intel Xeon).", "G₀W₀@PBE quasiparticle energies with the basis correction and off-diagonal terms, with their ground state (36 atoms, 12 k-points, 1,133 bands, 100 eV screening cutoff): 11 min on 16 vCPUs (Intel Xeon).", "r²SCAN single point with band energies (36 atoms, 16 k-points, bands at 4 k-points): 21 s on 16 vCPUs (Intel Xeon).", "r²SCAN single point with band energies (36 atoms, 16 k-points, bands at 1 k-point): 17 s on 4 vCPUs (AMD EPYC).", "r²SCAN+SOC single point with band energies (36 atoms, 16 k-points, with a search for the band edges over many further k-points): 68 s on 16 vCPUs (Intel Xeon).", "Together these used 31 vCPU-hours."]}}